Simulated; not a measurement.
{"formula": "K4SnSiSe6", "space_group": "P1", "property": "band gap", "method": {"name": "HSE06, without phonons or spin–orbit coupling, but for the values that name the coupling", "program": "dft", "known_error": "In our tests on 150 semiconductors to which it gave 1 to 4 eV, HSE06 missed the measured gap by 0.3 eV on average, and was up to about 1 eV too narrow in ionic ones."}, "notes": ["The change that spin–orbit coupling makes to the gap is from HSE06 made self-consistent with it.", "Coordinates of k are in the reciprocal axes of the conventional cell."], "values": {"band_gap_eV": 2.85, "gap_type": "direct", "valence_top_at": "Γ", "conduction_bottom_at": "Γ", "least_direct_gap_eV": 2.85, "band_gap_with_spin_orbit_eV": 2.82, "gap_type_with_spin_orbit": "indirect, but nearly direct", "least_direct_gap_with_spin_orbit_eV": 2.84}, "structure": {"cell": {"a": 6.832, "b": 7.426, "c": 8.52, "alpha": 74.86, "beta": 73.42, "gamma": 67.15}, "sites": [["K", "1a", 0, 0, 0], ["K", "1a", 0.2061, 0.4099, 0.2294], ["K", "1a", 0.4726, 0.7321, 0.424], ["K", "1a", 0.7541, 0.6663, 0.7968], ["Sn", "1a", 0.4675, 0.2615, 0.7983], ["Si", "1a", 0.7564, 0.1395, 0.4234], ["Se", "1a", 0.2591, 0.611, 0.8261], ["Se", "1a", 0.4047, 0.1459, 0.5596], ["Se", "1a", 0.4776, -0.0002, 0.0459], ["Se", "1a", 0.7439, 0.3744, 0.1971], ["Se", "1a", 0.852, 0.2415, 0.6253], ["Se", "1a", 0.9533, 0.8259, 0.3966]], "relaxed_in": "r²SCAN+rVV10", "starting_structure": "a calculated one from the Open Quantum Materials Database"}, "ground_state": {"method": "r²SCAN+rVV10", "program": "dft", "energy_above_hull_meV_per_atom": 9, "band_gap_eV": 2.27, "band_gap_with_spin_orbit_eV": 2.24, "magnetic_order": "none"}, "notes_on_the_results": {"notes": ["The valence bands are as high at a point near k = (0.04, 0.38, 0.34), to within 0.01 eV."]}, "run_times": {"this_property": ["HSE06 single point with band energies (12 atoms, 36 k-points, bands at 8 k-points): 83 s on 32 vCPUs (Intel Xeon).", "HSE06 single point with band energies (12 atoms, 12 k-points, bands at 1 k-point): 24 s on 16 vCPUs (Intel Xeon).", "HSE06+SOC single point with band energies (12 atoms, 12 k-points, bands at 1 k-point): 97 s on 32 vCPUs (Intel Xeon).", "Together these used 1.7 vCPU-hours."]}}